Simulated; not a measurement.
{"formula": "Hf7ZrO16", "space_group": "P-1", "property": "effective masses", "method": {"name": "r²SCAN without spin–orbit coupling or phonons, as the bare bands' conductivity masses, averaged over each edge's carriers at 300 K", "program": "The DFT code and BoltzTraP2 26.3.1", "known_error": "In our tests against HSE06 with spin–orbit coupling, r²SCAN's mean masses were 8% off for the electrons of 12 semiconductors and 13% off for the holes of nine, which were mostly too light."}, "notes": ["A carrier's mass is the harmonic mean over directions.", "The distance to the next band is the least at one k-point, among the states within 0.1 eV of the edge.", "The calculated cell is nearly 4 copies of a smaller one. That folds the bands, so the next band can be the same one, brought from another wavevector.", "The remaining notes are on the crystal's structure and ground state.", "The gap in r²SCAN is typically 20 to 30% too narrow, by our tests."], "structure": {"cell": {"a": 8.501, "b": 8.502, "c": 9.49, "alpha": 110.88, "beta": 108.04, "gamma": 104.81}, "sites": [["Hf", "2i", 0.1248, 0.1172, 0.284], ["Hf", "2i", 0.1249, 0.6171, 0.784], ["Hf", "2i", 0.1667, 0.4087, 0.0337], ["Hf", "2i", 0.166, 0.9085, 0.5341], ["Hf", "2i", 0.3331, 0.091, 0.9659], ["Hf", "2i", 0.3327, 0.59, 0.4655], ["Hf", "2i", 0.375, 0.3833, 0.7161], ["Zr", "2i", 0.3758, 0.8832, 0.2169], ["O", "2i", 0.0886, 0.1317, 0.887], ["O", "2i", 0.0887, 0.6315, 0.387], ["O", "2i", 0.1094, 0.6458, 0.0139], ["O", "2i", 0.1103, 0.1475, 0.5154], ["O", "2i", 0.1317, 0.345, 0.2349], ["O", "2i", 0.1318, 0.8452, 0.7348], ["O", "2i", 0.2442, 0.9525, 0.3635], ["O", "2i", 0.2447, 0.4518, 0.8629], ["O", "2i", 0.2551, 0.0494, 0.1371], ["O", "2i", 0.2552, 0.5479, 0.637], ["O", "2i", 0.3667, 0.1546, 0.7648], ["O", "2i", 0.3678, 0.6529, 0.2649], ["O", "2i", 0.3896, 0.3528, 0.4847], ["O", "2i", 0.3895, 0.8528, 0.9837], ["O", "2i", 0.4098, 0.8668, 0.612], ["O", "2i", 0.4113, 0.368, 0.1122]], "relaxed_in": "r²SCAN", "starting_structure": "an ordered model of a disordered alloy, made by putting other elements into a structure from the Materials Project or the Crystallography Open Database and relaxing it with the learned potential PET-OMat"}, "values": {"electron_mass_mₑ": 1.8, "electron_masses_by_direction_mₑ": {"at 42° from the normal to the ac plane": 1.1, "at 38° from the normal to the bc plane": 1.5, "at 30° from the normal to the ab plane": 6.2}, "electron_density_of_states_mass_mₑ": 2.1, "effective_density_of_conduction_states_at_300_K_per_cm3": 7.9e+19, "distance_to_the_next_conduction_band_eV": 0.24, "hole_mass_mₑ": 2.6, "hole_masses_by_direction_mₑ": {"at 44° from the normal to the bc plane": 1.5, "at 42° from the normal to the ab plane": 2.3, "at 44° from the normal to the ac plane": 16}, "hole_density_of_states_mass_mₑ": 3.8, "effective_density_of_valence_states_at_300_K_per_cm3": 1.8e+20, "distance_to_the_next_valence_band_eV": 0.07}, "ground_state": {"method": "r²SCAN", "program": "dft", "energy_above_hull_meV_per_atom": 0, "magnetic_order": "none"}, "run_times": {"this_property": ["r²SCAN single point with band energies, 6 runs (48 atoms, 3×3×3 k-mesh): from 61 s (bands at 51 k-points) to 2.6 min (bands at 320 k-points) on 16 vCPUs, summing to 12 min.", "BoltzTraP2, band interpolation and Boltzmann transport (48 atoms, 9 bands, 639 irreducible k-points): 34 s on 4 vCPUs (AMD EPYC).", "Together these used 3.2 vCPU-hours."]}}